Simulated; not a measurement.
{"formula": "RbCuPaTe3", "space_group": "Cmcm", "property": "relaxed structure and formation energy", "method": {"name": "r²SCAN+rVV10", "program": "dft", "known_error": "On compounds of Pa to Cm in our tests, with or without rVV10, it missed over 50 measured formation enthalpies by 0.07 to 0.08 eV per atom and 147 volumes by 2.2% on average. Its competing phases and elements may have used any of our builds. Put on one zero, their energies agreed within 0.13 meV per atom in nine of ten, but about one magnetic run in fifty ended in another state."}, "notes": ["A learned potential took the relaxation's first steps, and DFT finished it. No distortion of lower symmetry was looked for, except any that an order of spins or orbitals brings, so the crystal may be unstable against one.", "The values with spin–orbit coupling rest on a further run, with no atom moved and the spins started along c. All the others leave it out. With Pa to Cm we haven't tested the coupling's effect on the formation energy against measurement, and it can differ much between functionals and between programs.", "The hull is built from a list of measured and predicted phases of these elements, in the same method. Most of those were relaxed by a learned potential and then loosely by DFT, which in a few left the potential's cell as it was.", "In our tests the cohesive energies of 22 transition metals missed by 0.4 eV per atom on average, and a compound carries its elements' errors in proportion.", "In our tests the cohesive energies of Th to Cm missed by up to 1 eV per atom.", "A label such as Te1 counts that element's sites, in the structure's order.", "The formation energy is relative to bcc Rb, fcc Cu, tetragonal Pa and trigonal Te.", "Our list of phases has no other structure of this formula, so none was compared.", "Few compounds of Pa have been made, so a missing competing phase is likelier than usual.", "A partly filled 5f shell has several states in r²SCAN, and a calculation can end in one that is up to 0.1 eV per atom above the lowest, with another gap and another ranking of the magnetic orders.", "The moments on protactinium are the spins alone, without the orbital moment, which opposes the spin and is usually as large or larger. The real moments on protactinium, and their order, may be quite different, or they may vanish.", "Protactinium has no stable isotope, so this crystal is radioactive.", "Its gap is called direct or indirect in the zone of the magnetic cell, which is twice as large as the crystal's primitive cell and folds its bands.", "With moments on an open 5f shell, the gap in r²SCAN+rVV10 was typically one to two thirds of HSE06's in our tests, both without spin–orbit coupling, which may narrow them.", "With spin–orbit coupling a gap in r²SCAN+rVV10 is usually too narrow, so it needn't be nearer the real one than the gap without.", "r²SCAN+rVV10 can choose the wrong magnetic order, or give one to a crystal that really has none."], "caution": "Some of these results are doubtful; see the notes after them.", "values": {"formation_energy_eV_per_atom": -0.98, "energy_above_hull_meV_per_atom": 0, "cohesive_energy_eV_per_atom": 4.2, "band_gap_eV": 0.75, "gap_is_direct": true, "least_direct_gap_eV": 0.75, "density_g_per_cm3": 6.34, "volume_Å3_per_atom": 33.32, "magnetic_order": "antiferromagnetic", "kind_of_order_is_decided_in_this_method": true, "net_moment_μB_per_formula_unit": 0.0, "formation_energy_with_spin_orbit_eV_per_atom": -0.973, "band_gap_with_spin_orbit_eV": 0.59, "dimensions_of_bonding": 3, "is_polar": false, "nearest_neighbours_Å": {"Cu–Te": 2.63, "Pa–Te": 3.05, "Rb–Te": 3.61}, "neighbours": {"Rb": "8 Te (2 at 3.61, 4 at 3.66 and 2 at 4.05 Å)", "Cu": "4 Te (2 at 2.63 and 2 at 2.68 Å) [CuTe₄ tetrahedron]", "Pa": "6 Te (2 at 3.05 and 4 at 3.09 Å) [PaTe₆ octahedron]", "Te1": "2 Cu at 2.68 Å (110° apart), 2 Pa at 3.05 Å and 2 Rb at 3.61 Å", "Te2": "1 Cu at 2.63 Å, 2 Pa at 3.09 Å and 3 Rb (2 at 3.66 and 1 at 4.05 Å)"}, "shortest_distances_of_other_pairs_Å": {"Cu–Pa": 3.65}, "lowest_mixture_of_other_formulas": [{"formula": "Rb2Cu2PaTe4", "space_group": "C2/m", "share_of_atoms": 0.5, "formation_energy_eV_per_atom": -0.891, "structure_is_from": "Alexandria"}, {"formula": "RbPa2Te5", "space_group": "I4/mcm", "share_of_atoms": 0.444, "formation_energy_eV_per_atom": -1.136, "structure_is_from": "Alexandria"}, {"formula": "Cu", "share_of_atoms": 0.056}], "energy_above_that_mixture_meV_per_atom": -29}, "structure": {"cell": {"a": 4.387, "b": 15.866, "c": 11.489}, "sites": [["Rb", "4c", 0, 0.2548, 0.25], ["Cu", "4c", 0, 0.5327, 0.25], ["Pa", "4a", 0, 0, 0], ["Te", "4c", 0, 0.9357, 0.25], ["Te", "8f", 0, 0.371, 0.5639]], "relaxed_in": "r²SCAN+rVV10", "before_relaxation": {"source": "a calculated one from the Open Quantum Materials Database", "space_group": "Cmcm", "cell": {"a": 4.34, "b": 16.497, "c": 11.458}, "sites": [["Rb", "4c", 0, 0.2542, 0.25], ["Cu", "4c", 0, 0.5311, 0.25], ["Pa", "4a", 0, 0, 0], ["Te", "4c", 0, 0.9352, 0.25], ["Te", "8f", 0, 0.3743, 0.5633]]}}, "notes_on_the_results": {"notes": ["Through its 4 Te, Cu shares edges with 4 Pa, and corners with 2 Cu (Cu–Te–Cu 110°). Through its 6 Te, Pa shares edges with 4 Cu and 2 Pa, and corners with 2 Pa (Pa–Te–Pa 141°). That count leaves out Rb.", "The relaxed crystal is itself among the listed phases, one from OQMD.", "Spin–orbit coupling changes the gap by at most a third, and on average narrows the direct gaps by under a third of the least one, so the bands are taken not to be inverted by it. Its band edges weren't searched for again with spin–orbit coupling, so its gap with that may be too wide."]}, "run_times": {"relaxation_and_ground_state": ["The learned potential PET-MAD, first guess at the structure, which DFT may not use (12 atoms): 14 s on 4 vCPUs (AMD EPYC).", "r²SCAN+rVV10 single point, 2 runs (12 atoms): 44 s (24 k-points, spin-polarised) and 45 s (120 k-points, light settings) on 4 vCPUs (Intel Xeon).", "r²SCAN+rVV10 single point, 15 runs (spin-polarised): from 11 s (12 atoms, 144 k-points, light settings) to 3.6 min (24 atoms, 60 k-points) on 16 vCPUs, summing to 15 min.", "r²SCAN+rVV10 relaxation, 2 runs (spin-polarised): 38 s (12 atoms, 120 k-points, 6 steps) and 53 s (24 atoms, 24 k-points, 5 steps) on 16 vCPUs.", "r²SCAN+rVV10 single point with band energies, 3 runs (24 atoms, spin-polarised): from 60 s (20 k-points, bands at 17 k-points) to 4.2 min (60 k-points, bands at 87 k-points) on 16 vCPUs (Intel Xeon), summing to 7.5 min.", "r²SCAN+rVV10+SOC single point with band energies (24 atoms, 20 k-points, bands at 17 k-points): 5.6 min on 16 vCPUs (Intel Xeon).", "Together these used 8.0 vCPU-hours."]}}